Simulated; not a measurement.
{"formula": "AlN", "space_group": "P6_3mc", "property": "point defect", "of": {"defect": "C on N's site", "site": ["N", "2a", 0, 0, 0.3105]}, "method": {"name": "HSE06 supercell at one k-point, with the atoms held where r²SCAN left them after a search in PBEsol, and corrected for its size", "program": "VASP 6.6.1, with our DFT code for the band gap and the permittivities, and pydefect 0.10.1 for the correction", "known_error": "Only two deep acceptors' levels were checked, which were 0.06 and 0.13 eV deeper than measured."}, "notes": ["Each charge's spin was chosen at a k-point that splits degenerate levels, and in PBEsol unless another came close there, so a higher one may be the true one. Only the nearest neighbours are listed, so longer bonds may be left out.", "The remaining notes are on the crystal's structure and ground state.", "A crystal with this formula and space group has been made, but this one began from another, predicted structure, and needn't have the same arrangement of atoms.", "The gap in r²SCAN is typically 20 to 30% too narrow, by our tests."], "caution": "Some of these results are doubtful; see the notes after them.", "structure": {"cell": {"a": 3.097, "c": 10.034}, "sites": [["Al", "2a", 0, 0, 0], ["Al", "2b", "1/3", "2/3", 0.2489], ["N", "2a", 0, 0, 0.3105], ["N", "2b", "1/3", "2/3", 0.0605]], "relaxed_in": "r²SCAN", "starting_structure": "a calculated one from the Open Quantum Materials Database"}, "values": {"host_band_gap_eV": 5.31, "stable_charges": [1, 0, -1], "transition_levels": [{"charges": "+1/0", "above_valence_band_eV": 0.81, "below_conduction_band_eV": 4.5}, {"charges": "0/-1", "above_valence_band_eV": 1.75, "below_conduction_band_eV": 3.56}]}, "ground_state": {"method": "r²SCAN", "program": "our DFT code", "energy_above_hull_meV_per_atom": 13, "magnetic_order": "none"}, "notes_on_the_results": {"notes": ["Charges from +3 to −1 were calculated, in a supercell of 96 atoms whose images lie 10.0 Å apart. There, at one mean-value k-point, away from Γ, VASP relaxed 20 defect structures with PBEsol, and then, with r²SCAN, the best at each charge that the defect held. A relaxation stops, often at its first step in the second functional, once it is predicted to gain under 4 meV more in the first or 8 meV in the second, and that gain is counted. One that runs out of steps may have up to 50 meV left. The size correction (after Kumagai and Oba) uses a static permittivity of 7.9 to 8.5 by axis. Of two sites it is on the one that is lowest at a charge of −1, by 0.11 eV in PBEsol. Its other charges were started only there, and on another site its levels may differ.", "VASP then ran HSE06 on four of the defect's structures and on the perfect cell, with the atoms held. Those are the states that were stable in r²SCAN or might become so, and the hybrid hasn't tested any other charge. The valence-band top is the perfect cell's highest level, moved by r²SCAN's step from its k-point to the true top, and the gap of 5.3 eV is HSE06's by our DFT code.", "As the Fermi level rises through the gap, the defect's charge goes from +1 to 0, then −1. (+1/0) lies 0.81 eV above the valence-band top and 4.50 eV below the conduction-band bottom. (0/−1) lies 1.75 eV above the valence-band top and 3.56 eV below the conduction-band bottom.", "Counting from the valence-band top, the study from r²SCAN's energies, in the same gap, has (+2/+1) at 0.20 eV; (+1/0) at 1.02 eV; (0/−1) at 1.96 eV.", "At a charge of −1, it has 4 Al at 1.90 Å, where N had 4 Al at 1.89 Å. At a charge of 0, with one unpaired electron and 55% of the atoms' spin on one C, it has 4 Al at 1.93 to 2.03 Å, where N had 4 Al at 1.89 Å. At a charge of +1, with two unpaired electrons and 55% of the atoms' spin on one C, it has 4 Al at 1.97 to 2.09 Å, where N had 4 Al at 1.89 Å.", "HSE06 often makes so wide a gap too narrow, by a few tenths of an eV or, in the widest, by over 2 eV, so levels may lie further from one edge or both than is given, and one just inside the true gap may be missed.", "The remaining notes are on the crystal's structure and ground state.", "The crystal lies 13 meV per atom above another structure of this formula, a measured one (COD 9008860) in space group P6_3mc too but with its atoms arranged differently."]}, "run_times": {"this_property": ["Our DFT code, r²SCAN single point (8 atoms, 192 k-points): 7 s on 4 vCPUs (AMD EPYC).", "Our DFT code, HSE06 single point (8 atoms, 72 k-points): 8 s on 16 vCPUs (AMD EPYC).", "Our DFT code, r²SCAN single point with band energies (8 atoms, 300 k-points, bands at 4 k-points): 7 s on 4 vCPUs (AMD EPYC).", "Our DFT code, r²SCAN DFPT Γ-point phonons, permittivity and Born charges with their ground state (8 atoms, 192 k-points, further k-points of its own for the field's response): 11 s on 16 vCPUs (AMD EPYC).", "pydefect, finite-size charge corrections, 25 runs: 2 to 3 s each on 4 vCPUs (AMD EPYC), summing to 59 s.", "Its runs, timed or not, include those on the perfect crystal, and the semilocal search for the defect's structures."]}}